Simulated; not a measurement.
{"formula": "Ni5RuZn4", "space_group": "P4/mmm", "property": "magnetocrystalline anisotropy and orbital moments", "method": {"name": "r²SCAN with spin–orbit coupling, in the projected form, by second variation, summed by tetrahedra", "program": "dft", "known_error": "On 20 ferromagnetic metals in our tests, given their measured structures and orders, it had the measured easy direction for 16 and the anisotropy constant within a factor of two for 10, but another order can reverse its sign. r²SCAN has no unique form for spins that can tilt. On 60 random magnets with small cells, in the DFT code but with smearing, older PAW data and coarser k-meshes, the spin–orbit part in its multicollinear form, which we trust less, differed from the projected form's by a median of 21%, and had the other sign for 6. In the projected form, second variation came within 10% of self-consistent runs for 56 of the 58 of those that had both."}, "notes": ["The anisotropy is for 0 K, and includes the dipolar energy. We haven't tested the orbital moments against measurements.", "An element's sites are numbered as they come in the structure."], "caution": "The crystal's structure or ground state is in some doubt; see the notes after the results.", "structure": {"cell": {"a": 2.625, "c": 16.92}, "sites": [["Ni", "1a", 0, 0, 0], ["Ni", "2g", 0, 0, 0.1966], ["Ni", "2g", 0, 0, 0.3965], ["Ru", "1d", 0.5, 0.5, 0.5], ["Zn", "2h", 0.5, 0.5, 0.0983], ["Zn", "2h", 0.5, 0.5, 0.2953]], "relaxed_in": "r²SCAN", "starting_structure": "a calculated one from the Alexandria database"}, "values": {"anisotropy_constant_MJ_per_m3": -0.11, "anisotropy_energy_meV_per_magnetic_atom": -0.026, "easy_plane_at_right_angles_to": "c", "direction_is_clear_of_the_k_point_error": true, "spin_magnetisation_T": 0.08, "orbital_moments_μB": {"spins along c": {"Ni3": 0.017, "Ru": 0.016}, "spins along a": {"Ni3": 0.014, "Ru": 0.012}}}, "ground_state": {"method": "r²SCAN", "program": "dft", "energy_above_hull_meV_per_atom": 43, "magnetic_order": "ferromagnetic", "kind_of_order_is_decided_in_this_method": false}, "notes_on_the_results": {"notes": ["Spin–orbit coupling is added to the collinear state by second variation. In r²SCAN the spin moments within atomic spheres are Ni3 0.25, Ru 0.39 μB. The magnetic atoms are taken to be those of Ni3 and Ru.", "The spins lie in the plane at right angles to c. Along c they cost 0.0261 meV per magnetic atom more, so K = −0.108 MJ/m³, to within about 0.018 from the k-points and how they are summed.", "In meV per magnetic atom, the energy along a less that along c is made of −0.0254 from spin–orbit coupling in second variation with smearing, +0.0007 from removing the smearing and −0.0015 from the dipolar fields between the atoms (without a sample's shape). Half the change in each element's spin–orbit energy is Ni −0.0190, Ru −0.0063, Zn +0.0015. That splits what two elements cause together equally between them, and would add up to the first part if second order were exact.", "Orbital moments are means over a site's atoms, projected on orthogonalised (Löwdin) atomic orbitals, in second variation, and positive where parallel to the atom's spin.", "The anisotropy field 2|K|/M would be 3.28 T, but no field, magnetic hardness or energy product is given as a value where μ₀M is under 0.2 T.", "The dipolar part is summed over the spin density of the run without spin–orbit coupling. It leaves out each atom's field on itself, taking an atom to be all the points that lie nearest to it.", "In its projected form, r²SCAN sees the spin density only along the direction that is being tested, so a tilt of the spins away from that direction has no exchange field.", "The finest k-mesh has 3,200 points. The directions' energies are summed on it by tetrahedra, which have no smearing but converge more slowly with the k-mesh. The density, the spin and orbital moments and the elements' shares have a Gaussian smearing of 0.1 eV. The PAW data and the cutoff, of 528 eV, are the defaults of the DFT code.", "The remaining notes are on the crystal's structure and ground state.", "The magnetic order is undecided, since the lowest states are too close to rank with confidence. DFT often gives a metal weak moments that the real one lacks, so this one's may not be real.", "The ground state leaves out spin–orbit coupling, which is strong on Ru, and can change or remove the moments, and with them the order and any gap."]}, "run_times": {"this_property": ["r²SCAN single point (10 atoms, 400 k-points, spin-polarised): 38 s on 4 vCPUs (Intel Xeon).", "NumPy and SciPy, dipolar sum over the spin density: 6 s on 4 vCPUs (Intel Xeon).", "r²SCAN single point with force-theorem magnetic anisotropy, continued from the converged state (10 atoms, 400 k-points, 3,200-point k-mesh for the non-self-consistent bands, spin-polarised): 3.6 min on 4 vCPUs (Intel Xeon).", "Together these used 17 vCPU-minutes."]}}